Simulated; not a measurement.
{"material": "amorphous Zr₅₀N₄₀W₁₀", "nominal_atomic_percent": {"N": 40.0, "W": 10.0, "Zr": 50.0}, "how_its_cells_were_made": "The learned potential PET-MAD-S 1.6 cooled 6 melts of about 100 atoms (starting temperature 3900 to 4400 K) at 91 to 290 K/ps, with its pressure corrected to DFT's, to 45% of their starting temperature, and then to 300 K in a few ps. VASP, in r²SCAN at one k-point, without spin, then relaxed each glass's atoms and volume at 0 K. Springs keep nitrogen atoms from pairing while a cell is hot, so a real melt might lose that nitrogen as gas. So fast a quench leaves more disorder than a real glass has, and the composition may really crystallise or unmix.", "cell": "Number 6 of 6. One cell's values scatter about the glass's.", "atoms_in_the_cell": {"N": 40, "W": 10, "Zr": 50}, "structure": {"method": "A learned potential's quench, relaxed in r²SCAN by VASP.", "cubic_cell_side_angstrom": 11.546, "positions_angstrom": {"N": [[7.47, 9.89, 0.22], [7.69, 5.37, 4.27], [5.43, 4.96, 2.26], [11.12, 4.84, 3.51], [11.44, 8.34, 8.37], [6.07, 1.59, 11.17], [6.94, 10.88, 3.28], [2.69, 4.34, 1.6], [9.11, 10.37, 6.15], [0.84, 4.04, 7.57], [4.01, 8.22, 8.24], [4.66, 7.98, 2.34], [5.14, 1.92, 2.44], [7.47, 7.25, 1.29], [1.3, 1.35, 6.12], [3.06, 8.83, 5.43], [8.05, 3.96, 10.62], [6.42, 5.62, 7.57], [8.03, 8.17, 4.21], [11.18, 11.1, 8.06], [6.31, 8.42, 6.53], [7.88, 8.77, 9.08], [4.72, 2.6, 8.17], [10.55, 8.75, 11.05], [5.08, 10.9, 5.41], [2.16, 1.63, 3.2], [9.04, 5.15, 6.73], [0.37, 7.52, 5.57], [5.59, 3.27, 4.76], [1.73, 7.44, 2.05], [9.9, 1.04, 1.47], [0.4, 10.32, 4.58], [6.8, 0.47, 8.29], [3.0, 10.66, 7.32], [2.85, 10.29, 3.05], [9.94, 6.1, 9.56], [8.35, 2.83, 7.96], [2.43, 3.91, 5.0], [4.46, 5.29, 11.09], [3.48, 11.08, 11.5]], "W": [[0.94, 2.98, 9.51], [4.51, 9.28, 6.63], [2.42, 4.59, 10.87], [8.59, 0.56, 2.89], [10.23, 3.04, 2.35], [11.0, 1.68, 11.38], [1.58, 0.28, 11.16], [1.99, 5.4, 8.44], [9.28, 2.16, 4.62], [9.63, 4.66, 4.77]], "Zr": [[8.23, 5.05, 8.77], [3.82, 3.44, 3.53], [1.11, 5.39, 5.63], [6.69, 5.42, 0.07], [3.8, 1.63, 10.2], [4.87, 9.75, 3.45], [7.27, 9.87, 5.28], [8.16, 0.94, 6.8], [9.46, 10.8, 0.18], [6.98, 3.82, 6.21], [6.14, 7.59, 8.5], [1.61, 8.52, 4.02], [10.4, 3.3, 7.09], [7.02, 3.61, 3.07], [10.23, 4.5, 11.13], [3.75, 6.23, 1.51], [2.56, 11.28, 5.15], [6.23, 0.22, 1.29], [0.08, 11.49, 2.65], [6.4, 6.74, 3.04], [5.9, 1.1, 4.44], [6.98, 10.58, 9.76], [7.74, 6.81, 5.93], [9.96, 1.03, 9.13], [8.64, 7.8, 10.89], [1.54, 2.58, 1.22], [8.14, 9.19, 2.32], [3.67, 10.15, 9.54], [4.92, 0.55, 7.39], [4.85, 3.31, 0.7], [9.27, 6.02, 2.35], [10.98, 0.08, 5.94], [3.47, 0.51, 1.97], [2.72, 9.22, 1.13], [0.3, 9.89, 9.82], [3.56, 7.19, 10.09], [10.61, 6.63, 7.3], [9.55, 9.47, 7.98], [0.76, 2.58, 4.4], [10.24, 8.73, 4.81], [0.27, 6.93, 10.13], [4.78, 4.68, 8.87], [11.27, 8.5, 1.41], [1.84, 8.14, 7.31], [1.59, 0.45, 8.14], [5.72, 8.58, 0.53], [8.16, 2.36, 0.41], [2.76, 2.96, 6.89], [6.7, 2.37, 9.3], [0.82, 5.52, 1.98]]}}, "density": {"method": "The volume that VASP's r²SCAN gave after the learned potential's quench.", "known_error": "Against 31 measured amorphous metals it was 3% high on average, and its root-mean-square error in a change was 9%.", "g_per_cm3": 7.51}, "resistivity": {"method": "Calculated by the Kubo–Greenwood formula, in r²SCAN without spin, by our plane-wave PAW DFT code, at 500 eV on a shifted 3×3×3 mesh. The formula's delta function is broadened to a half-width of 0.1 eV at 1/e of its height. The conductivity is averaged over the axes. The structure is VASP's relaxed one, with no thermal motion, so the temperature enters only by the Fermi function. Spin–orbit coupling, localisation beyond the cell, and a real sample's impurities, voids and surfaces are left out.", "known_error": "It narrowly missed our bar on 93 measured amorphous metals with under 40% of Mn, Fe and Co. It was about 10% low on average, and the root-mean-square error of the logarithm was 26% (32% among films), against 53% for one constant. By a split made afterwards, the 71 that are based on transition metals give 21% against 28%, with 83% of clearly different pairs in the right order, where our bar is 85%. All ten that measure over 300 µΩ cm came out at 0.4 to 0.7 of that. Only one of the 93 held nitrogen, and none was a boride or phosphide of an early transition metal.", "cautions": ["Some of these results are doubtful; see the notes after them."], "at_300_k_microohm_cm": 295.0, "at_other_broadenings_microohm_cm": {"0.05 eV": 335.0, "0.2 eV": 276.0, "0.4 eV": 259.0}, "notes_on_the_results": {"cautions": ["In this cell, the program found no broadening at which the conductivity is level at 300 K.", "The ten checked alloys that were calculated at over 200 µΩ cm came out at 0.5 to 1.4 of their measured values, and mostly too low."]}}, "density_of_states": {"method": "Our sums over the same levels, in r²SCAN without spin, by our plane-wave PAW DFT code, each broadened by exp(−x²/s²) with s = 0.15 eV, and counting both spins.", "known_error": "It wasn't checked against measurements. A measured Sommerfeld coefficient is larger than the bare one, by the electrons' coupling to vibrations and spins.", "at_the_fermi_level_per_ev_and_atom": 0.44}, "run_times": ["r²SCAN ground state and Kubo–Greenwood sums in our DFT code (100 atoms): 174 s on 16 vCPUs (AMD EPYC)."]}